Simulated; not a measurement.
{"formula": "RbGa3", "space_group": "I-4m2", "property": "lattice thermal conductivity", "of": {"temperature_K": 300}, "method": {"name": "the phonons' Boltzmann equation with three-phonon, four-phonon and isotope scattering, and wave-like tunnelling between branches, on forces from r²SCAN", "program": "The DFT code, phono3py 4.13 and FourPhonon 1.3, with our own scripts for the force constants", "known_error": "In our test of r²SCAN near 300 K on 44 crystals that are bonded in three dimensions, it lay typically 13% above single crystals' measured values and 50% above polycrystals', and one in ten was off by a factor of 2."}, "notes": ["The conductivity is a mean over directions, for the perfect lattice as it is at 0 K, whether or not that survives to this temperature.", "The force constants were fitted to the forces in 118 randomly displaced supercells, with Born charges found by perturbation theory with r²SCAN.", "The strongest bonds set the cubic forces' share, which says little of a loosely held atom.", "The carriers' medians are weighted by the heat that each mode carries, and that of the free path needn't be the product of the other two. These medians follow whichever modes still carry the heat, so more scattering can raise them.", "Branches are counted from the lowest at each wavevector.", "The phonons' mesh has 810 wavevectors, and a listed mode's share of the heat is that of all its equivalent wavevectors together. The modes nearest Γ also stand for the longer waves that the mesh misses, so their shares, and those of the lowest frequencies, depend on the mesh.", "Tunnelling between branches is in the conductivity, and is left out of the shares of the heat and of the medians.", "An element's sites are numbered in the order in which the structure lists them.", "Wavevectors q are in the reciprocal axes of the conventional cell."], "caution": "The crystal's structure or ground state is in some doubt; see the notes after the results.", "structure": {"cell": {"a": 6.296, "c": 14.94}, "sites": [["Rb", "2a", 0, 0, 0], ["Rb", "4f", 0, 0.5, 0.1278], ["Ga", "2b", 0, 0, 0.5], ["Ga", "8i", 0.2071, 0, 0.2236], ["Ga", "8i", 0.3068, 0, 0.3911]], "relaxed_in": "r²SCAN", "starting_structure": "a calculated one from the Materials Project"}, "values": {"conductivity_W_per_m_K": 1.5, "conductivity_by_axis_W_per_m_K": {"a": 1.4, "b": 1.4, "c": 1.7}, "isotopically_pure_conductivity_W_per_m_K": 1.5, "conductivity_in_100_nm_grains_W_per_m_K": 1.1, "conductivity_by_axis_within_one_100_nm_grain_W_per_m_K": {"a": 1.1, "b": 1.1, "c": 1.2}, "frequency_below_which_heat_is_carried_in_100_nm_grains_cm-1": {"50%": 43, "90%": 94}, "percent_of_heat_by_the_lowest_three_branches_in_100_nm_grains": 70, "lattice_thermal_diffusivity_mm2_per_s": 0.94, "isochoric_heat_capacity_MJ_per_m3_K": 1.62, "heat_carriers": {"median_free_path_nm": 26, "median_speed_km_per_s": 2.1, "median_lifetime_ps": 11, "percent_of_heat_capacity_that_carries_half_the_heat": 0.64}, "frequency_below_which_heat_is_carried_cm-1": {"50%": 36, "90%": 82}, "percent_of_heat_by_frequency_cm-1": {"0 to 20": 19, "20 to 40": 36, "40 to 60": 24, "60 to 80": 10, "80 to 100": 4, "100 to 120": 2, "over 120": 4}, "percent_of_heat_by_branch": {"1": 23, "2": 26, "3": 28, "4": 2, "5": 3, "6": 2, "7 to 36": 16}, "modes_that_carry_the_most_heat": [{"branch": 3, "at": "q = (1/9, 0, 1/5)", "equivalent_wavevectors": 8, "frequency_cm-1": 29, "speed_km_per_s": 3.8, "lifetime_ps": 20, "percent_of_heat": 4.6}, {"branch": 3, "at": "q = (1/9, 0, 0)", "equivalent_wavevectors": 4, "frequency_cm-1": 24, "speed_km_per_s": 3.9, "lifetime_ps": 23, "percent_of_heat": 3.5}, {"branch": 2, "at": "q = (1/9, 0, 0)", "equivalent_wavevectors": 4, "frequency_cm-1": 14, "speed_km_per_s": 2.4, "lifetime_ps": 59, "percent_of_heat": 3.5}, {"branch": 3, "at": "q = (0, 0, 1/5)", "equivalent_wavevectors": 2, "frequency_cm-1": 19, "speed_km_per_s": 4.2, "lifetime_ps": 53, "percent_of_heat": 3.1}, {"branch": 1, "at": "q = (1/9, 0, 1/5)", "equivalent_wavevectors": 8, "frequency_cm-1": 15, "speed_km_per_s": 2.1, "lifetime_ps": 41, "percent_of_heat": 2.8}, {"branch": 3, "at": "q = (1/9, 1/9, 1/5)", "equivalent_wavevectors": 8, "frequency_cm-1": 35, "speed_km_per_s": 3.6, "lifetime_ps": 15, "percent_of_heat": 2.8}, {"branch": 2, "at": "q = (1/9, 0, 1/5)", "equivalent_wavevectors": 8, "frequency_cm-1": 19, "speed_km_per_s": 2.4, "lifetime_ps": 28, "percent_of_heat": 2.7}, {"branch": 3, "at": "q = (1/9, 0, 2/5)", "equivalent_wavevectors": 8, "frequency_cm-1": 42, "speed_km_per_s": 3.6, "lifetime_ps": 14, "percent_of_heat": 2.3}], "heat_capacity_weighted_anharmonic_linewidth_percent_of_frequency": 2.1, "cubic_forces_at_classical_thermal_displacements_percent_of_harmonic": 21, "four_phonon_percent_of_heat_carrying_phonons_scattering": 8, "tunnelling_percent_of_conductivity": 10}, "ground_state": {"method": "r²SCAN", "program": "dft", "energy_above_hull_meV_per_atom": 0, "magnetic_order": "none"}, "notes_on_the_results": {"notes": ["The conductivity would be 9% higher without four-phonon scattering, and unchanged in the relaxation-time approximation.", "Our own correction for the longest sound waves, which phono3py's mesh samples poorly, gives 12% of the conductivity.", "The grains' walls are taken to scatter every phonon. The conductivity in grains includes 0.15 W/(m K) of tunnelling, which was calculated again with the walls' scattering added to the modes' widths. The values by axis within one grain include tunnelling.", "Tunnelling isn't calculated again for the mean values without four-phonon scattering and with one isotope of each element, but is held at 0.15 W/(m K).", "By the fitted force constants, the lowest optical mode at Γ is 56 cm⁻¹, moving the atoms mostly perpendicular to c, with 83% of its kinetic energy on Rb (47% on Rb2 and 36% on Rb1) and 17% on Ga; and the lowest mode of the waves that double the cell, at the zone-boundary point q = (0, 0, 1), is 42 cm⁻¹, moving the atoms mostly perpendicular to c, with 75% of its kinetic energy on Ga (53% on Ga2 and 17% on Ga3) and 25% on Rb (22% on Rb2). A mode can be low because its atoms are heavy, so these shares needn't show which atom is held most loosely.", "A separate calculation of its harmonic spectrum, by frozen waves, found no imaginary mode at its own wavevectors.", "The remaining notes are on the crystal's structure and ground state.", "In r²SCAN, a gap as narrow as this crystal's is often half the real one, or less."]}, "run_times": {"this_property": ["Drawing of randomly displaced supercells: 2 s on 4 vCPUs (AMD EPYC).", "r²SCAN single point, 120 runs: from 10 s (48 atoms, 12 k-points) to 52 s (60 atoms, 18 k-points) on 16 vCPUs, summing to 48 min.", "r²SCAN single point, 2 runs (36 atoms, 2×2×2 k-mesh): 23 s each on 4 vCPUs (AMD EPYC).", "r²SCAN DFPT permittivity and Born charges with their ground state (12 atoms, 147 k-points, 10×10×10 k-mesh for the density and further k-points of its own for the field's response): 2.3 min on 16 vCPUs (AMD EPYC).", "phono3py and FourPhonon, phonon Boltzmann transport with three-phonon scattering and randomly sampled four-phonon processes, after a fit of force constants to given forces (12 atoms, 810 three-phonon q-points): 5.1 min on 16 vCPUs (AMD EPYC).", "Together these used 15 vCPU-hours."]}}